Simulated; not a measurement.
{"material": "amorphous SiO₂/largely crystalline HfO₂ with an oxide layer of 50% La and 50% Ra", "family": "dipole layers between amorphous silica and largely crystalline hafnia", "design": {"dopant": "La", "codopant": "Ra", "share": 50}, "added_cations_1e14_per_cm2": {"La": 3.63, "Ra": 3.63}, "method": "Learned potentials made this structure. NEP89 quenched the two films, and PET-MAD relaxed them, and then, with every mass set to 25 u, melted the middle of the stack at 5000 K, held it at 3200 K for 4.5 ps, cooled it to 1400 K in 9 ps and then to 100 K, and relaxed it. r²SCAN at 500 eV (PAW, Γ point, dipole correction) then relaxed it for up to 12 steps, towards 0.12 eV/Å. Atoms tagged 0 stayed where the potentials put them, and those tagged 2 moved as one body. The undoped stacks' and crystalline oxides' values were calculated beforehand in the DFT code, with the same PAW files. A threshold shift is the vacuum step of a blank, which is the same stack with a layer of HfO₂, less this stack's.", "check_against_measurements": "This method missed its check: for six elements, differences between mean shifts were 0.32 V off, where 0.25 was allowed and predicting no change gives 0.44. That supports a large change's direction, and not its size. The other quantities are unchecked. No measured shift was compared for Ra.", "limits": "There is no silicon channel, gate metal or fixed charge, and the layer was put at the interface by hand. The potentials have no explicit long-range electrostatics. PET-MAD's energies favour large dipoles more than r²SCAN's do, so it probably exaggerates differences between layers. The slab's free faces can set its gap. The melt's height is fixed by an assumed volume for each oxide, which the added thickness mostly repeats.", "note": "This is one small glass. Its step scatters from glass to glass by 0.6 to 1.2 V, depending on the layer, so only the mean of many is a prediction. A state's shares are as the DFT code divides it among the atoms, and another division would give other shares.", "zero_of_the_shifts": "The blank only adds HfO₂ to HfO₂, which should shift nothing, yet its vacuum step lies 0.26 ± 0.05 V from that of the stack with no layer, for an unknown cause. So the zero of these shifts is unsure by about that much, and those from the blank were mostly more negative than the measured ones.", "threshold_shift_of_all_cells_V": {"mean": -1.103, "standard_error": 0.084, "cells": 127, "mean_from_the_stack_with_no_layer": -0.842}, "r2SCAN": {"vacuum_step_hafnia_less_silica_eV": -0.556, "slab_gap_eV": 3.737, "highest_filled_state_shares": {"O": 0.95, "Si": 0.0, "Hf": 0.05, "La": 0.0, "Ra": 0.0}, "lowest_empty_state_shares": {"O": 0.42, "Si": 0.0, "Hf": 0.52, "La": 0.03, "Ra": 0.03}, "threshold_shift_V": -1.305, "largest_force_left_eV_per_angstrom": 0.103, "dopants": {"La": {"effective_coordination_number": 4.28, "oxygen_bond_angstrom": 2.361, "share_of_its_oxygens_on_Si": 0.35, "share_of_its_oxygens_on_Hf": 0.71}, "Ra": {"effective_coordination_number": 6.33, "oxygen_bond_angstrom": 2.867, "share_of_its_oxygens_on_Si": 0.17, "share_of_its_oxygens_on_Hf": 0.87}}, "Si_O_Si_bridges": 44, "oxygens_on_one_Si": 8, "O_O_bonds": 0}, "structure_from_the_learned_potentials": {"cell_angstrom": [10.5, 10.5, 30.0], "elements": "O O O O Si O Si O O O O O Si O O Si Si Si O Si Si O O O Si O Si O O Si O O O Si O O O O O Si Si O O Si O O O O O Si Si O O O O O O Si Si O Si O O O Si Si O O Si O O Si O Hf Hf O O O O O O O O O O O O Hf O O Hf Hf O O O Hf Hf O O Hf O Hf Hf O Hf Hf Hf Hf O O Hf O Hf O O O O O O O O O O Hf O O O O Hf Hf Hf Hf O O O O Hf O Hf O O Hf O O La O Ra O La O O O O La O O Ra La O Ra O Ra", "tags": "010011110010000101000110111100010010000011101100100010111111000110101101212112222211122112221222111211121121112222121111211121222112122222212111111111111111111111", "positions_angstrom": [[7.958, 3.794, 7.69], [6.031, 8.427, 10.099], [5.118, 6.359, 5.39], [9.864, 5.05, 6.139], [2.919, 9.612, 9.649], [0.894, 2.853, 9.864], [4.598, 4.345, 10.198], [6.979, 9.988, 12.483], [9.252, 0.925, 7.842], [0.346, 1.408, 5.708], [4.482, 3.799, 11.721], [6.62, 9.999, 7.704], [1.799, 3.466, 8.653], [5.679, 4.941, 7.479], [5.818, 0.955, 5.531], [10.273, 6.833, 12.039], [1.825, 1.175, 6.386], [6.316, 6.854, 10.42], [1.164, 7.209, 6.597], [4.845, 2.131, 6.082], [5.746, 4.946, 5.846], [6.034, 3.691, 9.719], [6.253, 1.862, 11.962], [1.703, 10.051, 6.392], [0.986, 1.334, 10.451], [4.979, 5.954, 10.22], [7.754, 5.576, 12.856], [6.981, 4.193, 12.705], [5.318, 7.782, 7.72], [0.31, 5.913, 7.171], [3.46, 8.271, 6.045], [2.385, 0.585, 10.095], [8.858, 8.914, 8.871], [5.643, 9.071, 8.653], [2.88, 8.703, 11.016], [2.117, 8.838, 8.47], [7.311, 4.863, 5.381], [4.976, 3.59, 5.33], [1.847, 2.175, 7.674], [2.095, 8.552, 6.872], [9.016, 7.372, 9.302], [9.743, 7.947, 13.036], [7.812, 0.574, 10.17], [9.296, 1.217, 6.212], [9.324, 5.521, 12.366], [3.269, 3.934, 9.326], [4.357, 10.012, 8.971], [9.771, 6.56, 8.196], [7.628, 6.545, 9.519], [6.4, 3.652, 8.163], [5.002, 7.804, 6.12], [8.697, 2.614, 5.636], [9.991, 7.335, 10.56], [8.28, 0.032, 5.662], [0.98, 1.506, 12.057], [8.86, 1.413, 12.49], [3.859, 7.373, 13.157], [8.993, 0.03, 9.178], [7.497, 0.82, 11.778], [1.401, 6.672, 12.18], [6.719, 10.214, 6.067], [3.318, 1.574, 5.808], [5.481, 2.404, 7.592], [10.46, 3.252, 13.756], [10.289, 1.794, 13.175], [8.514, 4.124, 6.194], [10.357, 0.279, 10.025], [6.064, 8.851, 5.442], [5.684, 3.207, 12.703], [6.88, 6.701, 11.968], [1.253, 4.799, 7.903], [2.527, 7.876, 12.408], [6.243, 2.629, 22.846], [3.415, 9.656, 20.569], [7.708, 2.626, 24.239], [4.491, 9.739, 18.735], [5.447, 4.564, 20.952], [0.99, 6.129, 22.85], [0.99, 9.633, 22.846], [0.993, 2.632, 22.856], [8.966, 9.642, 22.649], [3.754, 7.883, 24.605], [9.972, 0.744, 21.012], [5.0, 8.088, 21.038], [6.258, 1.527, 17.261], [6.56, 4.374, 24.668], [3.717, 9.643, 22.65], [8.737, 8.922, 16.968], [3.462, 0.975, 16.298], [3.752, 4.381, 24.616], [5.13, 7.877, 23.14], [7.713, 6.126, 24.238], [10.192, 3.126, 16.971], [1.315, 7.882, 24.658], [8.968, 2.63, 22.657], [5.124, 0.879, 23.138], [8.337, 2.325, 17.029], [5.283, 6.485, 19.042], [9.793, 9.198, 18.673], [10.374, 0.882, 23.141], [6.708, 8.965, 17.395], [7.162, 5.592, 16.366], [3.864, 6.256, 20.488], [6.566, 7.877, 24.664], [9.551, 2.655, 20.465], [9.089, 9.477, 20.524], [7.713, 9.631, 24.235], [5.062, 10.466, 16.889], [2.655, 4.723, 20.318], [8.658, 6.779, 16.929], [2.462, 6.129, 24.235], [6.24, 9.628, 22.85], [2.461, 2.63, 24.244], [9.0, 4.381, 24.612], [8.374, 2.069, 19.047], [1.309, 0.879, 24.668], [7.183, 10.008, 20.057], [0.846, 2.959, 19.838], [2.189, 0.642, 20.255], [7.901, 3.858, 15.725], [9.0, 0.878, 24.614], [7.736, 7.283, 19.858], [4.74, 0.776, 21.084], [7.004, 5.389, 19.93], [6.557, 0.879, 24.664], [3.944, 2.561, 19.046], [3.751, 0.882, 24.612], [1.312, 4.383, 24.67], [10.378, 7.882, 23.137], [6.176, 8.427, 19.314], [2.75, 2.644, 20.546], [10.376, 4.378, 23.144], [8.752, 4.494, 20.479], [8.967, 6.132, 22.652], [9.005, 7.883, 24.606], [3.72, 6.127, 22.652], [2.462, 9.634, 24.234], [3.718, 2.634, 22.658], [5.125, 4.375, 23.144], [8.967, 0.503, 16.729], [6.241, 6.125, 22.853], [10.378, 9.252, 14.379], [10.251, 7.98, 21.089], [2.621, 7.79, 20.009], [3.264, 7.31, 15.453], [1.835, 8.86, 13.55], [1.058, 0.703, 17.648], [2.014, 5.528, 15.875], [10.345, 4.733, 15.378], [0.224, 0.71, 14.312], [8.437, 9.098, 14.973], [4.976, 2.874, 14.094], [4.835, 9.343, 15.248], [6.073, 1.837, 19.691], [5.29, 6.148, 15.916], [6.978, 4.501, 18.153], [3.428, 0.744, 13.569], [6.538, 8.366, 13.894], [0.358, 8.697, 16.169], [4.054, 3.709, 16.592], [7.708, 6.175, 14.348], [0.288, 6.325, 19.293]]}, "structure_after_r2SCAN": {"cell_angstrom": [10.5, 10.5, 30.0], "elements": "O O O O Si O Si O O O O O Si O O Si Si Si O Si Si O O O Si O Si O O Si O O O Si O O O O O Si Si O O Si O O O O O Si Si O O O O O O Si Si O Si O O O Si Si O O Si O O Si O Hf Hf O O O O O O O O O O O O Hf O O Hf Hf O O O Hf Hf O O Hf O Hf Hf O Hf Hf Hf Hf O O Hf O Hf O O O O O O O O O O Hf O O O O Hf Hf Hf Hf O O O O Hf O Hf O O Hf O O La O Ra O La O O O O La O O Ra La O Ra O Ra", "tags": "010011110010000101000110111100010010000011101100100010111111000110101101212112222211122112221222111211121121112222121111211121222112122222212111111111111111111111", "positions_angstrom": [[7.958, 3.794, 7.69], [6.027, 8.43, 10.092], [5.118, 6.359, 5.39], [9.864, 5.05, 6.139], [2.909, 9.636, 9.654], [0.868, 2.862, 9.836], [4.599, 4.34, 10.204], [7.08, 9.951, 12.437], [9.252, 0.925, 7.842], [0.346, 1.408, 5.708], [4.49, 3.79, 11.718], [6.62, 9.999, 7.704], [1.799, 3.466, 8.653], [5.679, 4.941, 7.479], [5.818, 0.955, 5.531], [10.253, 6.841, 12.079], [1.825, 1.175, 6.386], [6.312, 6.858, 10.421], [1.164, 7.209, 6.597], [4.845, 2.131, 6.082], [5.746, 4.946, 5.846], [6.035, 3.692, 9.712], [6.261, 1.852, 11.929], [1.703, 10.051, 6.392], [0.974, 1.354, 10.454], [4.98, 5.95, 10.205], [7.728, 5.615, 12.868], [6.977, 4.216, 12.707], [5.318, 7.782, 7.72], [0.31, 5.913, 7.171], [3.46, 8.271, 6.045], [2.376, 0.618, 10.074], [8.858, 8.914, 8.871], [5.643, 9.071, 8.653], [2.852, 8.756, 11.028], [2.117, 8.838, 8.47], [7.311, 4.863, 5.381], [4.976, 3.59, 5.33], [1.847, 2.175, 7.674], [2.095, 8.552, 6.872], [9.006, 7.372, 9.314], [9.785, 7.849, 13.206], [7.813, 0.598, 10.14], [9.296, 1.217, 6.212], [9.289, 5.523, 12.339], [3.27, 3.928, 9.32], [4.357, 10.012, 8.971], [9.771, 6.56, 8.196], [7.613, 6.545, 9.499], [6.4, 3.652, 8.163], [5.002, 7.804, 6.12], [8.697, 2.614, 5.636], [9.909, 7.404, 10.624], [8.28, 0.032, 5.662], [0.961, 1.583, 12.047], [8.852, 1.472, 12.449], [3.834, 7.436, 13.148], [8.997, 0.027, 9.185], [7.511, 0.821, 11.759], [1.39, 6.706, 12.122], [6.719, 10.214, 6.067], [3.318, 1.574, 5.808], [5.481, 2.404, 7.592], [10.409, 3.292, 13.785], [10.261, 1.842, 13.173], [8.514, 4.124, 6.194], [10.364, 0.275, 10.028], [6.064, 8.851, 5.442], [5.708, 3.19, 12.686], [6.857, 6.726, 11.965], [1.253, 4.799, 7.903], [2.488, 7.921, 12.416], [6.046, 3.254, 22.973], [3.278, 10.268, 20.682], [7.511, 3.251, 24.366], [4.399, 10.313, 18.832], [5.188, 5.19, 21.093], [0.793, 6.754, 22.976], [0.794, 10.258, 22.973], [0.796, 3.257, 22.983], [8.769, 10.267, 22.775], [3.557, 8.508, 24.732], [9.81, 1.348, 21.126], [4.84, 8.678, 21.168], [6.121, 1.836, 17.219], [6.364, 4.999, 24.795], [3.52, 10.268, 22.777], [8.617, 9.185, 17.055], [3.354, 1.196, 16.327], [3.556, 5.006, 24.743], [4.933, 8.502, 23.266], [7.516, 6.751, 24.365], [10.114, 3.262, 16.938], [1.119, 8.506, 24.785], [8.772, 3.255, 22.784], [4.927, 1.504, 23.265], [8.241, 2.514, 17.036], [5.005, 7.068, 19.144], [9.601, 9.616, 18.777], [10.178, 1.507, 23.268], [6.597, 9.325, 17.495], [7.065, 5.845, 16.417], [3.629, 6.864, 20.633], [6.369, 8.502, 24.791], [9.324, 3.213, 20.521], [8.959, 10.098, 20.619], [7.516, 10.256, 24.362], [4.972, 10.733, 16.88], [2.396, 5.35, 20.508], [8.504, 7.039, 17.049], [2.266, 6.754, 24.362], [6.043, 10.253, 22.976], [2.264, 3.255, 24.37], [8.803, 5.006, 24.739], [8.231, 2.523, 19.052], [1.112, 1.504, 24.794], [7.033, 10.515, 20.163], [0.609, 3.589, 19.95], [2.038, 1.235, 20.341], [7.796, 4.088, 15.843], [8.803, 1.503, 24.74], [7.521, 7.699, 19.897], [4.584, 1.4, 21.196], [6.683, 5.871, 19.928], [6.36, 1.504, 24.791], [3.71, 3.18, 19.086], [3.554, 1.507, 24.739], [1.115, 5.008, 24.797], [10.181, 8.507, 23.263], [6.026, 8.921, 19.442], [2.546, 3.278, 20.606], [10.18, 5.003, 23.271], [8.416, 4.991, 20.505], [8.77, 6.757, 22.779], [8.808, 8.508, 24.732], [3.523, 6.752, 22.779], [2.265, 10.259, 24.36], [3.521, 3.259, 22.784], [4.928, 5.0, 23.27], [8.833, 0.709, 16.697], [6.044, 6.75, 22.98], [10.32, 9.295, 14.461], [10.037, 8.596, 21.238], [2.44, 8.432, 20.183], [3.183, 7.49, 15.45], [1.788, 8.889, 13.565], [0.976, 1.022, 17.717], [1.939, 5.692, 15.795], [10.289, 4.862, 15.37], [0.2, 0.736, 14.28], [8.374, 9.191, 15.028], [5.017, 2.857, 14.075], [4.79, 9.572, 15.236], [5.834, 2.253, 19.601], [5.285, 6.511, 15.815], [6.559, 4.912, 18.188], [3.285, 0.852, 13.598], [6.455, 8.436, 13.94], [0.29, 8.88, 16.277], [4.058, 3.872, 16.44], [7.686, 6.25, 14.344], [-0.005, 6.868, 19.492]]}, "run_times": ["melt and quench of 2 cells with the learned potential PET-MAD, 64 runs (162 atoms): 2,928 to 5,736 s each on 4 vCPUs (AMD EPYC, Intel Xeon).", "r²SCAN relaxation, 128 runs (162 atoms): 255 to 2,929 s each on 16 vCPUs (AMD EPYC, Intel Xeon).", "HSE06 single point, 4 runs (162 atoms): 498 to 577 s each on 16 vCPUs (AMD EPYC)."]}